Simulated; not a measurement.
{"material": "amorphous Dy₀.₇Ta₀.₃O₁.₅₄N₀.₁₇ on GaAs", "family": "amorphous insulators on silicon, germanium and other cubic channels", "design": {"channel": "GaAs", "host": "Dy", "guest": "Ta", "share": 0.3, "nitrogen": 0.1}, "what": "one periodic stack of amorphous Dy₀.₇Ta₀.₃O₁.₅₄N₀.₁₇ and GaAs(001), with two interfaces", "formula": "Dy33Ga48Ta14As40N9O83", "method": "A stack is periodic, with two abrupt interfaces on GaAs(001), and has no native oxide, interlayer, hydrogen or fixed charge. Both of the channel's faces end in Ga. The insulator has just enough extra anions to take the electrons of the faces' cut bonds. The insulator was melted and quenched between the faces by the learned potential PET-MAD, with every mass set to 25 u, under restraints that keep the channel whole, its back bonds free of anions, the anions apart and the film unpolarised. Then r²SCAN relaxed it for up to about eight steps at one k-point, with the channel's inner planes held, and lined up the two sides by the potentials at their atoms. The insulator's edges are medians over 6 cells of the glass alone, which PET-MAD quenched and r²SCAN relaxed. They are from PBE0 with 1/ε∞ of exact exchange, in one snapshot of PET-MAD's zero-point and 300 K vibrations. The channel's edges are HSE06's at r²SCAN's lattice, with the valence edge raised as spin–orbit coupling raises r²SCAN's. The code is our DFT code, but for the channel's lattice and spin–orbit shift and the glass's ε∞, which are VASP's.", "check_against_measurements": {"summary": "This method failed its check, against internal photoemission from one group on 12 channels and photoemission from seven groups on silicon. Between channels, a change in the insulator's conduction edge over the channel's valence edge was 0.68 eV off (root mean square), where 0.5 was allowed and predicting no change gives 0.70. A change of insulator was 0.69 eV off for electrons, against 0.64, and 0.87 for holes, against 0.92. Without silica, both were about twice as far off as predicting no change. Against internal photoemission, the conduction edges of insulators other than silica lay 0.5 eV too low on silicon, on average, and 0.5 eV too high on germanium. Barriers for holes were 0.7 eV too high on average, and Al₂O₃'s and HfO₂'s on silicon 0.9 to 2.3 eV too high. Nine of the alloy channels weren't compared, SiGe among them. The channel's gap, which the barrier for electrons subtracts, is unchecked, as are the density, the permittivity and the bonds.", "properties": {}}, "known_limit": "Where our DFT code holds a lanthanide's 4f shell in the core, it uses pslibrary's PAW files with an added f projector. That projector was set by agreement with VASP, so a repeat in VASP isn't wholly independent.", "caveats": ["The potential feels no long-range field, and it sets where the ions near the interface end up, and so the interface's dipole. Melting eight pairs again in r²SCAN moved their mean barriers by up to 0.7 eV, and the standard errors leave that out.", "A stack has a gap if r²SCAN gives it over 0.3 eV at its one k-point. The others are averaged in, and the mean is unsound if they are the majority.", "The learned potential treated Dy as Y. DFT has Dy with its 4f shell in the core, so the edges leave out any 4f levels.", "By our own rule, a cell is partly crystallised if its cations' strongest Bragg peak is over half a perfect crystal's. Glassy ones have 0.15 to 0.4 of it, and some lie between.", "The hybrid's gaps of these glasses can miss those of real films by about 2 eV either way. Silica's is 9.9 eV against a measured 8.9 (Afanas'ev and Stesmans, 2000)."], "this_stack": {"electron_barrier_ev": 1.484, "hole_barrier_ev": 2.579, "r2scan_gap_at_one_k_point_ev": 1.536}, "mean_of_all_stacks": {"electron_barrier_ev": 1.532, "hole_barrier_ev": 2.531, "percent_with_a_gap": 100.0}, "partly_crystallised": false, "strongest_bragg_peak_of_the_cations": 0.2, "mean_atom_of_the_channel_faces": {"bonds_to_insulator_anions": 1.875, "bonds_to_insulator_cations": 0.125, "bonds_along_the_face": 0.0, "share_with_under_four_bonds": 0.125}, "largest_force_left_ev_angstrom": 0.144, "quench_ps": 13.8, "structure_from_learned_potential": {"lattice_angstrom": [[11.336, 0.0, 0.0], [0.0, 11.336, 0.0], [0.0, 0.0, 32.444]], "sites_fractional": [["Ga", 0.0112, 0.0152, 0.432], ["Ga", 0.2853, 0.2671, 0.4409], ["Ga", 0.0028, 0.5072, 0.4274], ["Ga", 0.2111, 0.7051, 0.4406], ["Ga", 0.509, 0.0032, 0.435], ["Ga", 0.7739, 0.3155, 0.4438], ["Ga", 0.4859, 0.5027, 0.4455], ["Ga", 0.6916, 0.7128, 0.4519], ["As", 0.1357, 0.369, 0.3937], ["As", 0.374, 0.1222, 0.3944], ["As", 0.1247, 0.8686, 0.3959], ["As", 0.3669, 0.6215, 0.3955], ["As", 0.621, 0.3863, 0.3955], ["As", 0.8683, 0.1421, 0.4002], ["As", 0.6304, 0.8644, 0.3972], ["As", 0.8586, 0.6316, 0.3936], ["Ga", 0.0017, 0.2512, 0.351], ["Ga", 0.2481, 0.9973, 0.35], ["Ga", 0.9915, 0.7471, 0.3504], ["Ga", 0.2499, 0.4985, 0.3494], ["Ga", 0.5036, 0.2509, 0.3512], ["Ga", 0.7514, 0.9997, 0.3525], ["Ga", 0.4971, 0.7489, 0.3518], ["Ga", 0.7496, 0.5011, 0.3494], ["As", 0.125, 0.125, 0.3057], ["As", 0.375, 0.375, 0.3057], ["As", 0.125, 0.625, 0.3057], ["As", 0.375, 0.875, 0.3057], ["As", 0.625, 0.125, 0.3057], ["As", 0.875, 0.375, 0.3057], ["As", 0.625, 0.625, 0.3057], ["As", 0.875, 0.875, 0.3057], ["Ga", 0.0, 0.0, 0.2621], ["Ga", 0.25, 0.25, 0.2621], ["Ga", 0.0, 0.5, 0.2621], ["Ga", 0.25, 0.75, 0.2621], ["Ga", 0.5, 0.0, 0.2621], ["Ga", 0.75, 0.25, 0.2621], ["Ga", 0.5, 0.5, 0.2621], ["Ga", 0.75, 0.75, 0.2621], ["As", 0.125, 0.375, 0.2184], ["As", 0.375, 0.125, 0.2184], ["As", 0.125, 0.875, 0.2184], ["As", 0.375, 0.625, 0.2184], ["As", 0.625, 0.375, 0.2184], ["As", 0.875, 0.125, 0.2184], ["As", 0.625, 0.875, 0.2184], ["As", 0.875, 0.625, 0.2184], ["Ga", 0.0, 0.25, 0.1747], ["Ga", 0.25, 0.0, 0.1747], ["Ga", 0.0, 0.75, 0.1747], ["Ga", 0.25, 0.5, 0.1747], ["Ga", 0.5, 0.25, 0.1747], ["Ga", 0.75, 0.0, 0.1747], ["Ga", 0.5, 0.75, 0.1747], ["Ga", 0.75, 0.5, 0.1747], ["As", 0.125, 0.125, 0.131], ["As", 0.375, 0.375, 0.131], ["As", 0.125, 0.625, 0.131], ["As", 0.375, 0.875, 0.131], ["As", 0.625, 0.125, 0.131], ["As", 0.875, 0.375, 0.131], ["As", 0.625, 0.625, 0.131], ["As", 0.875, 0.875, 0.131], ["Ga", 0.0056, 0.9964, 0.0878], ["Ga", 0.2535, 0.2472, 0.0854], ["Ga", 0.999, 0.5005, 0.0893], ["Ga", 0.2589, 0.7413, 0.0877], ["Ga", 0.493, 0.0115, 0.0847], ["Ga", 0.7479, 0.2496, 0.0856], ["Ga", 0.5013, 0.4991, 0.0838], ["Ga", 0.7473, 0.7487, 0.0871], ["As", 0.1225, 0.3788, 0.0449], ["As", 0.3645, 0.1286, 0.0339], ["As", 0.1243, 0.8548, 0.0475], ["As", 0.3834, 0.6321, 0.0362], ["As", 0.6189, 0.3674, 0.0379], ["As", 0.892, 0.1338, 0.045], ["As", 0.6314, 0.8898, 0.0444], ["As", 0.8626, 0.6056, 0.0452], ["Ga", 0.996, 0.2697, 0.9965], ["Ga", 0.2416, 0.9639, 0.9994], ["Ga", 0.9773, 0.7411, 0.0072], ["Ga", 0.2303, 0.5107, 0.0011], ["Ga", 0.4866, 0.2685, 0.9849], ["Ga", 0.7884, 0.991, 0.0048], ["Ga", 0.4959, 0.8035, 0.9964], ["Ga", 0.7676, 0.4684, 0.9951], ["O", 0.7961, 0.8169, 0.8969], ["Ta", 0.1118, 0.6588, 0.9077], ["O", 0.7109, 0.023, 0.642], ["O", 0.0454, 0.7854, 0.8749], ["O", 0.5002, 0.6083, 0.779], ["Ta", 0.3332, 0.4985, 0.9112], ["Ta", 0.5999, 0.4927, 0.7545], ["O", 0.1798, 0.682, 0.7147], ["Ta", 0.1324, 0.5637, 0.6809], ["O", 0.959, 0.1755, 0.6371], ["O", 0.4954, 0.9687, 0.617], ["Ta", 0.9158, 0.0929, 0.8411], ["Ta", 0.1122, 0.6316, 0.5224], ["Dy", 0.4392, 0.7474, 0.5181], ["O", 0.3957, 0.4147, 0.8614], ["O", 0.7226, 0.6175, 0.8464], ["O", 0.134, 0.9872, 0.9581], ["Dy", 0.8692, 0.4774, 0.7057], ["Dy", 0.5094, 0.9745, 0.685], ["Dy", 0.9013, 0.8814, 0.5213], ["O", 0.1378, 0.649, 0.6272], ["Ta", 0.129, 0.1015, 0.529], ["Dy", 0.2615, 0.3591, 0.5242], ["O", 0.7318, 0.859, 0.801], ["O", 0.3999, 0.1346, 0.8982], ["O", 0.2542, 0.077, 0.8024], ["O", 0.5499, 0.01, 0.7879], ["O", 0.0216, 0.7192, 0.7875], ["O", 0.5811, 0.202, 0.9422], ["O", 0.7664, 0.9607, 0.5646], ["O", 0.9654, 0.5373, 0.8584], ["Ta", 0.6471, 0.8933, 0.6066], ["O", 0.0205, 0.4336, 0.6366], ["N", 0.3931, 0.374, 0.4706], ["O", 0.2357, 0.5363, 0.5491], ["O", 0.0136, 0.1954, 0.8113], ["O", 0.145, 0.9319, 0.7532], ["O", 0.7423, 0.5572, 0.6561], ["O", 0.647, 0.3818, 0.7935], ["Dy", 0.4111, 0.1307, 0.5942], ["Dy", 0.7942, 0.4341, 0.8399], ["Ta", 0.7254, 0.9703, 0.757], ["Dy", 0.0553, 0.5311, 0.7933], ["O", 0.5838, 0.8456, 0.5527], ["O", 0.2186, 0.2474, 0.6407], ["O", 0.02, 0.0023, 0.5677], ["O", 0.3314, 0.7598, 0.5789], ["Dy", 0.5399, 0.8051, 0.7973], ["N", 0.206, 0.1916, 0.4882], ["O", 0.9545, 0.6497, 0.6813], ["Dy", 0.4142, 0.0327, 0.8393], ["Dy", 0.6799, 0.2129, 0.665], ["O", 0.2789, 0.4874, 0.6672], ["N", 0.5737, 0.6166, 0.4781], ["Ta", 0.6634, 0.4982, 0.6104], ["O", 0.4635, 0.2232, 0.8298], ["N", 0.4153, 0.3672, 0.9413], ["O", 0.0332, 0.0066, 0.4883], ["O", 0.7157, 0.54, 0.9497], ["Dy", 0.873, 0.7509, 0.8358], ["O", 0.7595, 0.9641, 0.4844], ["O", 0.7085, 0.3501, 0.4964], ["O", 0.7613, 0.0903, 0.8681], ["Dy", 0.6533, 0.6577, 0.908], ["O", 0.2261, 0.7451, 0.9307], ["O", 0.1005, 0.2506, 0.5624], ["Dy", 0.3653, 0.313, 0.6884], ["Dy", 0.541, 0.2683, 0.5078], ["O", 0.6393, 0.0921, 0.7203], ["O", 0.4029, 0.2921, 0.558], ["O", 0.2588, 0.7348, 0.495], ["O", 0.3545, 0.2159, 0.7481], ["Dy", 0.5544, 0.2128, 0.7691], ["O", 0.2518, 0.0347, 0.5613], ["O", 0.7885, 0.0417, 0.9502], ["Dy", 0.9417, 0.6422, 0.6056], ["N", 0.5357, 0.3812, 0.7181], ["O", 0.3399, 0.7803, 0.8151], ["O", 0.33, 0.0069, 0.7025], ["O", 0.0071, 0.0632, 0.889], ["O", 0.8081, 0.1059, 0.78], ["O", 0.9556, 0.9441, 0.8213], ["O", 0.9887, 0.5304, 0.5413], ["Dy", 0.2751, 0.287, 0.8147], ["O", 0.8894, 0.2976, 0.8763], ["O", 0.5101, 0.5468, 0.6018], ["O", 0.2361, 0.4583, 0.7888], ["Dy", 0.0362, 0.8164, 0.7149], ["Ta", 0.2322, 0.0736, 0.7426], ["Dy", 0.1909, 0.1142, 0.911], ["Dy", 0.322, 0.5922, 0.6065], ["O", 0.8169, 0.2955, 0.7027], ["O", 0.5676, 0.8071, 0.9441], ["O", 0.4403, 0.6263, 0.9035], ["O", 0.373, 0.8938, 0.9754], ["O", 0.0766, 0.2438, 0.9493], ["O", 0.5921, 0.7934, 0.6502], ["N", 0.0887, 0.6073, 0.4634], ["Ta", 0.4888, 0.2815, 0.8924], ["Dy", 0.3823, 0.8263, 0.9092], ["O", 0.5256, 0.8827, 0.8637], ["O", 0.4943, 0.9102, 0.4853], ["O", 0.0008, 0.6977, 0.9524], ["O", 0.0544, 0.8922, 0.6504], ["O", 0.8083, 0.8018, 0.6231], ["Ta", 0.0709, 0.2814, 0.6203], ["Dy", 0.1673, 0.8607, 0.5939], ["O", 0.184, 0.2763, 0.8722], ["O", 0.5699, 0.1115, 0.5514], ["O", 0.769, 0.56, 0.5724], ["O", 0.7262, 0.587, 0.735], ["Dy", 0.0507, 0.379, 0.8997], ["Dy", 0.9072, 0.9882, 0.6222], ["Dy", 0.8104, 0.5255, 0.5068], ["O", 0.5802, 0.1108, 0.4716], ["O", 0.6078, 0.8514, 0.7308], ["Dy", 0.9661, 0.9046, 0.93], ["O", 0.0597, 0.4607, 0.7209], ["O", 0.8901, 0.8703, 0.9917], ["O", 0.8638, 0.3473, 0.9729], ["Dy", 0.3433, 0.586, 0.8195], ["O", 0.8116, 0.7186, 0.4921], ["O", 0.4799, 0.1861, 0.656], ["Dy", 0.7393, 0.7436, 0.6879], ["Dy", 0.9416, 0.2372, 0.7514], ["Ta", 0.6268, 0.9874, 0.5159], ["O", 0.1132, 0.173, 0.7255], ["O", 0.841, 0.8958, 0.7215], ["Dy", 0.6702, 0.9526, 0.9046], ["O", 0.8977, 0.4162, 0.4584], ["Dy", 0.7705, 0.2305, 0.923], ["O", 0.6437, 0.3357, 0.8811], ["N", 0.0398, 0.7579, 0.5543], ["N", 0.2075, 0.5593, 0.8702], ["Dy", 0.1538, 0.875, 0.8205], ["N", 0.1862, 0.5084, 0.9465], ["O", 0.6741, 0.3373, 0.6126], ["O", 0.8992, 0.4199, 0.7786], ["O", 0.2624, 0.9506, 0.8745]]}, "structure_after_r2scan": {"lattice_angstrom": [[11.336, 0.0, 0.0], [0.0, 11.336, 0.0], [0.0, 0.0, 32.444]], "sites_fractional": [["Ga", 0.0127, 0.016, 0.4305], ["Ga", 0.285, 0.2639, 0.4394], ["Ga", 0.0008, 0.5071, 0.428], ["Ga", 0.2116, 0.7054, 0.4409], ["Ga", 0.5043, 0.998, 0.435], ["Ga", 0.7724, 0.3147, 0.4437], ["Ga", 0.488, 0.4991, 0.4448], ["Ga", 0.6929, 0.7106, 0.4506], ["As", 0.1346, 0.3698, 0.394], ["As", 0.3744, 0.12, 0.3934], ["As", 0.1259, 0.8674, 0.3955], ["As", 0.3667, 0.6209, 0.396], ["As", 0.6215, 0.3847, 0.3949], ["As", 0.8681, 0.1426, 0.3997], ["As", 0.6288, 0.8639, 0.3971], ["As", 0.8578, 0.6314, 0.3935], ["Ga", 0.0019, 0.2514, 0.3509], ["Ga", 0.2473, 0.9966, 0.3495], ["Ga", 0.9914, 0.7471, 0.3503], ["Ga", 0.2498, 0.4988, 0.3495], ["Ga", 0.504, 0.2504, 0.3509], ["Ga", 0.7506, 0.9987, 0.3525], ["Ga", 0.4962, 0.7478, 0.3518], ["Ga", 0.7492, 0.5007, 0.3491], ["As", 0.125, 0.125, 0.3057], ["As", 0.375, 0.375, 0.3057], ["As", 0.125, 0.625, 0.3057], ["As", 0.375, 0.875, 0.3057], ["As", 0.625, 0.125, 0.3057], ["As", 0.875, 0.375, 0.3057], ["As", 0.625, 0.625, 0.3057], ["As", 0.875, 0.875, 0.3057], ["Ga", 0.0, 0.0, 0.2621], ["Ga", 0.25, 0.25, 0.2621], ["Ga", 0.0, 0.5, 0.2621], ["Ga", 0.25, 0.75, 0.2621], ["Ga", 0.5, 0.0, 0.2621], ["Ga", 0.75, 0.25, 0.2621], ["Ga", 0.5, 0.5, 0.2621], ["Ga", 0.75, 0.75, 0.2621], ["As", 0.125, 0.375, 0.2184], ["As", 0.375, 0.125, 0.2184], ["As", 0.125, 0.875, 0.2184], ["As", 0.375, 0.625, 0.2184], ["As", 0.625, 0.375, 0.2184], ["As", 0.875, 0.125, 0.2184], ["As", 0.625, 0.875, 0.2184], ["As", 0.875, 0.625, 0.2184], ["Ga", 0.0, 0.25, 0.1747], ["Ga", 0.25, 0.0, 0.1747], ["Ga", 0.0, 0.75, 0.1747], ["Ga", 0.25, 0.5, 0.1747], ["Ga", 0.5, 0.25, 0.1747], ["Ga", 0.75, 0.0, 0.1747], ["Ga", 0.5, 0.75, 0.1747], ["Ga", 0.75, 0.5, 0.1747], ["As", 0.125, 0.125, 0.131], ["As", 0.375, 0.375, 0.131], ["As", 0.125, 0.625, 0.131], ["As", 0.375, 0.875, 0.131], ["As", 0.625, 0.125, 0.131], ["As", 0.875, 0.375, 0.131], ["As", 0.625, 0.625, 0.131], ["As", 0.875, 0.875, 0.131], ["Ga", 0.0048, 0.9977, 0.0875], ["Ga", 0.2537, 0.2472, 0.0853], ["Ga", 0.9977, 0.5015, 0.0889], ["Ga", 0.2593, 0.7417, 0.0876], ["Ga", 0.4929, 0.0121, 0.0847], ["Ga", 0.7488, 0.2495, 0.0852], ["Ga", 0.5018, 0.4997, 0.0839], ["Ga", 0.7479, 0.7486, 0.0872], ["As", 0.1224, 0.3794, 0.0449], ["As", 0.3654, 0.1291, 0.0337], ["As", 0.1234, 0.8556, 0.0473], ["As", 0.3895, 0.637, 0.0366], ["As", 0.6183, 0.3667, 0.0379], ["As", 0.8955, 0.1376, 0.0436], ["As", 0.638, 0.8955, 0.0449], ["As", 0.8605, 0.6059, 0.0443], ["Ga", 0.999, 0.2752, 0.9942], ["Ga", 0.2423, 0.9648, 0.9997], ["Ga", 0.9743, 0.7456, 0.0075], ["Ga", 0.2332, 0.5163, 0.0043], ["Ga", 0.4895, 0.269, 0.9838], ["Ga", 0.7917, 0.9959, 0.0029], ["Ga", 0.5043, 0.8124, 0.9968], ["Ga", 0.7663, 0.4654, 0.9944], ["O", 0.8007, 0.8158, 0.8963], ["Ta", 0.1247, 0.6665, 0.914], ["O", 0.7071, 0.0209, 0.6408], ["O", 0.0515, 0.7785, 0.8743], ["O", 0.4922, 0.6032, 0.7826], ["Ta", 0.342, 0.5055, 0.9144], ["Ta", 0.5859, 0.4884, 0.7558], ["O", 0.1487, 0.6428, 0.7206], ["Ta", 0.1151, 0.5399, 0.6781], ["O", 0.9629, 0.1643, 0.6369], ["O", 0.4915, 0.9678, 0.6163], ["Ta", 0.9291, 0.095, 0.8387], ["Ta", 0.1113, 0.6317, 0.5223], ["Dy", 0.44, 0.7382, 0.5192], ["O", 0.4095, 0.433, 0.8638], ["O", 0.72, 0.615, 0.847], ["O", 0.1335, 0.9925, 0.9586], ["Dy", 0.8436, 0.467, 0.7039], ["Dy", 0.5067, 0.9677, 0.6848], ["Dy", 0.8973, 0.8825, 0.5201], ["O", 0.1309, 0.6399, 0.6284], ["Ta", 0.1284, 0.096, 0.5269], ["Dy", 0.2587, 0.3563, 0.5217], ["O", 0.7315, 0.8564, 0.8018], ["O", 0.4108, 0.1317, 0.8982], ["O", 0.2535, 0.0532, 0.7995], ["O", 0.5547, 0.0126, 0.7897], ["O", 0.9788, 0.7092, 0.7779], ["O", 0.5858, 0.2127, 0.9409], ["O", 0.7613, 0.9566, 0.5644], ["O", 0.9622, 0.5312, 0.8459], ["Ta", 0.6418, 0.8904, 0.6065], ["O", 0.03, 0.4193, 0.6307], ["N", 0.3926, 0.3706, 0.4695], ["O", 0.2324, 0.5315, 0.5487], ["O", 0.031, 0.1991, 0.8063], ["O", 0.1385, 0.9111, 0.7521], ["O", 0.7105, 0.5524, 0.6571], ["O", 0.6402, 0.3737, 0.7918], ["Dy", 0.4021, 0.1289, 0.5944], ["Dy", 0.7913, 0.4303, 0.8364], ["Ta", 0.7217, 0.9686, 0.7583], ["Dy", 0.038, 0.527, 0.7818], ["O", 0.5792, 0.841, 0.5528], ["O", 0.2265, 0.2288, 0.635], ["O", 0.0162, 0.9994, 0.5669], ["O", 0.3224, 0.7545, 0.5794], ["Dy", 0.5386, 0.7963, 0.7989], ["N", 0.2062, 0.1845, 0.4861], ["O", 0.9403, 0.628, 0.6774], ["Dy", 0.4148, 0.0337, 0.8395], ["Dy", 0.6707, 0.2039, 0.6622], ["O", 0.2672, 0.4743, 0.6661], ["N", 0.5784, 0.6109, 0.4777], ["Ta", 0.65, 0.4968, 0.608], ["O", 0.439, 0.2284, 0.8275], ["N", 0.4112, 0.3637, 0.9411], ["O", 0.0289, 0.0032, 0.487], ["O", 0.7174, 0.5322, 0.9475], ["Dy", 0.8754, 0.7401, 0.8355], ["O", 0.7533, 0.9649, 0.4844], ["O", 0.7044, 0.3478, 0.4958], ["O", 0.7779, 0.0882, 0.8657], ["Dy", 0.6578, 0.6613, 0.9095], ["O", 0.2286, 0.7653, 0.9358], ["O", 0.0941, 0.2435, 0.559], ["Dy", 0.3531, 0.3001, 0.6881], ["Dy", 0.5377, 0.2651, 0.5081], ["O", 0.6334, 0.0886, 0.7203], ["O", 0.3958, 0.2894, 0.5571], ["O", 0.2593, 0.7334, 0.4953], ["O", 0.3468, 0.1945, 0.7453], ["Dy", 0.5401, 0.2106, 0.7683], ["O", 0.2497, 0.0286, 0.5598], ["O", 0.7922, 0.0445, 0.9475], ["Dy", 0.9375, 0.6454, 0.6036], ["N", 0.5144, 0.3808, 0.7198], ["O", 0.3338, 0.7717, 0.8149], ["O", 0.3226, 0.9828, 0.6991], ["O", 0.0218, 0.0674, 0.8864], ["O", 0.8199, 0.0992, 0.7777], ["O", 0.9647, 0.9438, 0.8212], ["O", 0.9856, 0.5331, 0.5397], ["Dy", 0.2366, 0.2625, 0.8081], ["O", 0.8958, 0.2993, 0.8731], ["O", 0.503, 0.5541, 0.5929], ["O", 0.2146, 0.4449, 0.7891], ["Dy", 0.0203, 0.7971, 0.7168], ["Ta", 0.2269, 0.049, 0.7394], ["Dy", 0.1986, 0.1204, 0.9137], ["Dy", 0.3139, 0.5861, 0.6061], ["O", 0.807, 0.2836, 0.6989], ["O", 0.5776, 0.8198, 0.9442], ["O", 0.4484, 0.6347, 0.9135], ["O", 0.3798, 0.9017, 0.9764], ["O", 0.0793, 0.2548, 0.9462], ["O", 0.5823, 0.7963, 0.6519], ["N", 0.0894, 0.6065, 0.4632], ["Ta", 0.4861, 0.2848, 0.89], ["Dy", 0.3913, 0.8315, 0.9119], ["O", 0.5261, 0.8809, 0.8628], ["O", 0.491, 0.9016, 0.485], ["O", 0.9988, 0.7014, 0.9526], ["O", 0.0425, 0.8752, 0.6489], ["O", 0.7967, 0.795, 0.6228], ["Ta", 0.075, 0.2657, 0.6174], ["Dy", 0.1624, 0.8608, 0.5935], ["O", 0.193, 0.2755, 0.8712], ["O", 0.5633, 0.1083, 0.5514], ["O", 0.7694, 0.5509, 0.5735], ["O", 0.7113, 0.5822, 0.7354], ["Dy", 0.0586, 0.3859, 0.8947], ["Dy", 0.903, 0.9808, 0.6219], ["Dy", 0.8039, 0.5251, 0.5066], ["O", 0.571, 0.1066, 0.4719], ["O", 0.5997, 0.8471, 0.7329], ["Dy", 0.9693, 0.9081, 0.9284], ["O", 0.0379, 0.4247, 0.7141], ["O", 0.8909, 0.8743, 0.9895], ["O", 0.862, 0.3446, 0.9719], ["Dy", 0.3279, 0.5723, 0.8186], ["O", 0.8102, 0.7184, 0.4918], ["O", 0.4732, 0.1783, 0.6571], ["Dy", 0.7255, 0.7381, 0.6891], ["Dy", 0.9429, 0.2334, 0.7455], ["Ta", 0.6203, 0.984, 0.5158], ["O", 0.1137, 0.1551, 0.7222], ["O", 0.8303, 0.8895, 0.7203], ["Dy", 0.6775, 0.953, 0.9013], ["O", 0.8945, 0.4161, 0.4584], ["Dy", 0.774, 0.2324, 0.9211], ["O", 0.6433, 0.3237, 0.8762], ["N", 0.0368, 0.7579, 0.554], ["N", 0.213, 0.5631, 0.8747], ["Dy", 0.1628, 0.877, 0.8238], ["N", 0.1913, 0.5203, 0.9495], ["O", 0.6536, 0.3355, 0.6113], ["O", 0.8831, 0.4102, 0.7726], ["O", 0.2674, 0.9528, 0.8756]]}, "definitions": "The barrier for holes is the channel's valence edge less the insulator's, and that for electrons is the insulator's conduction edge less the channel's. By our own rule, the glass's valence edge passes over one filled level for every 20 anions, which in oxides usually puts it 0.2 to 0.7 eV under the highest, and with nitrogen can put it further. Its conduction edge passes over up to as many empty levels that are spread over fewer than ten atoms.", "run_times": ["r²SCAN and HSE06 on the channel's crystal in our DFT code (8 atoms): 46 s on 16 vCPUs (Intel Xeon).", "melt, quench and vibrations of the glass with PET-MAD, 6 runs (98 atoms): 802 to 1,254 s each on 4 vCPUs (Intel Xeon).", "r²SCAN relaxation of the glass in our DFT code, 6 runs (98 atoms): 187 to 1,142 s each on 16 vCPUs (AMD EPYC, Intel Xeon).", "levels of the glass in our DFT code, once with HSE06 and twice with dielectric-dependent PBE0, 6 runs (98 atoms): 209 to 432 s each on 16 vCPUs (AMD EPYC, Intel Xeon).", "melt and quench of the insulator on the channel with PET-MAD, 10 runs (227 atoms): 581 to 1,130 s each on 16 vCPUs (AMD EPYC, Intel Xeon).", "r²SCAN relaxation of the stack in our DFT code, 10 runs (227 atoms): 309 to 1,082 s each on 16 vCPUs (AMD EPYC, Intel Xeon)."]}